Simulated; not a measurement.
{"formula": "NaYS2", "space_group": "R-3m", "property": "relaxed structure and formation energy", "method": {"name": "r²SCAN", "program": "dft", "known_error": "On compounds other than oxides and halides in our tests, it missed measured formation enthalpies by 0.06 eV per atom and volumes by 1.6% on average. Its competing phases and elements may have used any of our builds. Put on one zero, their energies agreed within 0.13 meV per atom in nine of ten, but about one magnetic run in fifty ended in another state."}, "notes": ["A learned potential took the relaxation's first steps, and DFT finished it. No distortion of lower symmetry was looked for, except any that an order of spins or orbitals brings, so the crystal may be unstable against one.", "The hull is built from a list of measured and predicted phases of these elements, in the same method. Most of those were relaxed by a learned potential and then loosely by DFT, which in a few left the potential's cell as it was.", "In our tests the cohesive energies of 22 transition metals missed by 0.4 eV per atom on average, and a compound carries its elements' errors in proportion.", "The formation energy is relative to bcc Na, hcp Y (ferromagnetic in r²SCAN, unlike the real metal; the moments lower that metal by about 40 meV per Y atom) and orthorhombic S₈.", "The gap in r²SCAN is typically 20 to 30% too narrow, by our tests."], "structure": {"cell": {"a": 3.976, "c": 19.862}, "sites": [["Na", "3a", 0, 0, 0], ["Y", "3b", 0, 0, 0.5], ["S", "6c", 0, 0, 0.2428]], "relaxed_in": "r²SCAN", "before_relaxation": {"source": "a measured one from the Crystallography Open Database", "space_group": "R-3m", "cell": {"a": 3.96, "c": 19.867}, "sites": [["Na", "3a", 0, 0, 0], ["Y", "3b", 0, 0, 0.5], ["S", "6c", 0, 0, 0.2426]]}}, "values": {"formation_energy_eV_per_atom": -2.146, "energy_above_hull_meV_per_atom": 0, "cohesive_energy_eV_per_atom": 4.92, "band_gap_eV": 2.71, "gap_is_direct": false, "least_direct_gap_eV": 3.54, "density_g_per_cm3": 3.22, "volume_Å3_per_atom": 22.66, "magnetic_order": "none", "dimensions_of_bonding": 3, "is_polar": false, "nearest_neighbours_Å": {"Y–S": 2.75, "Na–S": 2.92}, "neighbours": {"Na": "6 S at 2.92 Å [NaS₆ octahedron, angles 86 to 94°]", "Y": "6 S at 2.75 Å [YS₆ octahedron]", "S": "3 Y at 2.75 Å and 3 Na at 2.92 Å"}, "shortest_distances_of_other_pairs_Å": {"Na–Na": 3.98, "Y–Y": 3.98}, "lowest_mixture_of_other_formulas": [{"formula": "NaY5S8", "space_group": "I-4", "share_of_atoms": 0.7, "formation_energy_eV_per_atom": -2.287, "structure_is_by_analogy": true}, {"formula": "Na2S", "space_group": "Fm-3m", "share_of_atoms": 0.3, "formation_energy_eV_per_atom": -1.274, "structure_is_from": "the Materials Project"}], "energy_above_that_mixture_meV_per_atom": -163}, "measured": ["Measured at 302 K: a = 3.960 Å and c = 19.867 Å (Fábry et al., Acta Crystallographica C, 2014; COD 2019542). The relaxed volume is 0.8% larger. In the measured cell, the relaxed fractional coordinates put every atom within 0.01 Å of its measured place.", "The measured optical gap is 4.01 eV, at room temperature, from photoluminescence excitation spectra, on an Eu-doped single crystal, taken here to be of the form with space group R-3m (Jarý et al., Materials, 2015).", "Measured on NaYS2 (R-3m): band gap 4.01 eV (doped, band edge in photoluminescence excitation).", "Measured: volume 22.49 Å³/atom (302 K, diffraction)."], "notes_on_the_results": {"notes": ["Through its 6 S, Na shares edges with 6 Na and 6 Y, and corners with 6 Y. Through its 6 S, Y shares edges with 6 Na and 6 Y, and corners with 6 Na.", "Learned potentials relaxed some other structures of this formula and put them higher, and DFT didn't calculate them, so one may still be lower. The nearest is in space group I4_1/amd, and is estimated to lie about 30 meV per atom higher.", "The relaxed crystal is itself among the listed phases, one from the Materials Project, and the Materials Project or the COD lists a sample in its space group.", "No moments survive from a start with parallel spins.", "The band gap is indirect, from Γ to the zone-boundary point k = (0, 0.5, 1). The least direct gap lies at the zone-boundary point k = (0, 0.5, 1). Here k is in the reciprocal axes of the conventional cell."]}, "run_times": {"relaxation_and_ground_state": ["r²SCAN single point, 2 runs (4 atoms): 3 s (500 k-points) and 4 s (108 k-points, spin-polarised) on 4 vCPUs (AMD EPYC).", "r²SCAN relaxation (4 atoms, 108 k-points, 4 steps): 3 s on 4 vCPUs (AMD EPYC).", "r²SCAN single point with band energies, 2 runs (4 atoms, 108 k-points): 3 s (bands at 88 k-points) and 5 s (bands at 27 k-points) on 4 vCPUs (AMD EPYC).", "Together these used 72 vCPU-seconds."]}}